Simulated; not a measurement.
{"material": "amorphous Al₂O₃", "defect": "Y in place of Al", "method": "These results are calculated by density functional theory, in the hybrid HSE06 unless a key names another functional. The film is modelled by 6 periodic cells, with no surface, which were chosen from 8 for a low energy and a wide gap. First the learned potential PET-MAD-S 1.6 quenched them from the melt at about 60 K/ps, with springs to keep hot anions from pairing. r²SCAN then aged each by keeping whichever of over 100 local disturbances lowered it, and r²SCAN+rVV10 relaxed it to zero stress. Plain r²SCAN then relaxed its atoms once more. Each site is a random Al atom of a cell. The film only relaxes about the defect, and isn't melted or annealed with it, so an impurity that was there during growth may be bonded otherwise. Our plane-wave PAW DFT code relaxed each charge at fixed volume and spin, first in r²SCAN (500 eV) from distorted starts and from the neighbouring charges' structures, and then in HSE06 (450 eV) from the best of those, at the k-point (¼, ¼, ¼), with Γ too for the band edges. Spin–orbit coupling and zero-point motion are left out. Charged cells have Kumagai and Oba's correction, and vertical levels that of Gake et al., both in our own code, with the film's dielectric constants from perturbation theory in r²SCAN, at Γ in one to three of its cells.", "known_error": "In our tests, mostly on vacancies, H and main-group guests in oxides and nitrides, a site's thermodynamic level in HSE06 moved by 0.05 eV in VASP at the same structures (root mean square), by 0.2 in a cell four times as large, and by 0.2 with 60% more starts, which moved a mean of six sites by 0.1. Most hardly moved, and a few by 1 eV or more. Those starts moved HSE06's vertical levels by 0.4 eV, and formation energies in both HSE06 and r²SCAN by 0.2, apart from two sites in Si₃N₄. Where we compared them, HSE06's gaps of such cells lay from about 1.5 eV under measured ones (SiO₂ and AlN) to about 1 over (Nb₂O₅), so whether a level near an edge is in a real film's gap isn't settled.", "check_against_measurements": "In HSE06, eleven vertical levels in amorphous oxides were 0.9 eV from measured absorption, photoemission and detrapping energies (root mean square), which misses our bar of 0.6, though an absorption also has the attraction that these leave out. The error in a change was 1.2 eV, against 2.1 for predicting none. HSE06's thermodynamic levels in two silicate glasses failed against redox potentials in melts: under 80% of pairs were in order, and changes were worse than predicting none. A melt compensates each charge and these cells don't, and the errors follow the defect's charge, by about 1 eV for each unit.", "definitions": "A level is the Fermi level at which two relaxed charges are equal in energy, whatever barrier lies between them. A vertical level keeps the atoms of its first charge, and has no attraction between electron and hole. Each method's edges are its own highest filled and lowest empty levels of the same cell with nothing added. They can be tail states, and they and the film's own traps can lie on the miscoordinated atoms that a fast quench leaves. U is the level at which a charge gains an electron less that at which it loses one. It is given only at sites where every carrier is on or beside the defect, and the spin on the Y changes in both steps with no bond between anions made or broken, so its mean needn't be the difference of the mean levels. A carrier counts as spread if under about half of it lies in a sphere of 15 atoms' volume. So small a cell can't hold a shallow, hydrogen-like state. A state with no unpaired electron is spin-restricted. Each method has its own state of each charge, which is the lowest that it found, except that one with a spread carrier has to be 0.7 eV lower to count, and one with a carrier trapped elsewhere 0.5 eV. Charges that weren't tried can be lower, as the film itself can trap further carriers. A bond is any contact within 0.45 Å of the covalent radii's sum that no third atom bridges at over 80°. Formation energies have the Fermi level at the method's own valence edge, and exchange atoms with hcp Y and fcc Al. They leave out what the glass itself gained, where undoing the defect shows a gain. If the Y held all the change, its formal valence would be the charge plus 3. An atom's spin or share is that in its Voronoi cell.", "charges_tried": ["+1", "0", "−1"], "site": "2 of 6", "place_angstrom": [7.22, 7.48, 3.51], "bonds_of_the_Al_that_was_there_in_r2scan": "O at 1.78, O at 1.81, O at 1.85, O at 1.88, O at 1.89 Å", "the_host_cells_atoms_by_number_of_bonds_in_r2scan": {"Al": {"4": 15, "5": 23, "6": 6}, "O": {"3": 53, "4": 13}}, "structure_before_relaxing_made_from_the_r2scan_host": {"lattice_angstrom": [[10.613, 0.201, -0.081], [0.205, 10.437, 0.081], [-0.082, 0.079, 10.507]], "positions_angstrom": {"Al1": [0.09, 1.56, 0.84], "Al2": [10.36, 4.73, 2.03], "Al3": [6.08, 9.12, 5.41], "Al4": [9.08, 7.19, 0.72], "Al5": [10.92, 10.19, 6.19], "Al6": [1.1, 4.56, 4.69], "Al7": [6.62, 8.23, 0.24], "Al8": [9.06, 8.56, 5.36], "Al9": [1.17, 6.33, 0.69], "Al10": [4.14, 3.89, 6.07], "Al11": [7.08, 5.2, 1.77], "Al12": [8.58, 2.74, 2.85], "Al13": [2.58, 0.48, 10.49], "Al14": [9.51, 4.34, 10.03], "Al15": [2.22, 7.5, 3.26], "Al16": [2.23, 0.08, 2.8], "Al17": [2.49, 2.92, 2.47], "Al18": [5.13, 1.25, 6.06], "Al19": [7.21, 7.86, 8.08], "Al20": [0.53, 5.56, 7.91], "Al21": [8.42, 10.6, 7.16], "Al22": [1.73, 3.21, 9.79], "Al23": [7.7, 0.56, 4.2], "Al24": [4.94, 3.39, 0.65], "Al25": [4.23, 6.46, 1.15], "Al26": [4.42, 6.78, 4.52], "Al27": [8.57, 10.39, 1.24], "Al28": [3.4, 0.84, 7.99], "Al29": [3.11, 9.39, 5.75], "Al30": [3.38, 5.25, 9.05], "Al31": [4.31, 8.61, 8.99], "Al32": [5.32, 0.55, 1.58], "Al33": [9.28, 2.84, 5.79], "Al34": [1.35, 7.0, 5.89], "Al35": [0.6, 8.96, 0.97], "Al36": [8.89, 1.88, 8.99], "Al37": [0.77, 8.59, 8.83], "Al38": [8.07, 4.79, 7.88], "Al39": [5.87, 0.5, 9.29], "Al40": [1.98, 2.05, 5.36], "Al41": [5.67, 2.74, 3.42], "Al42": [5.21, 6.2, 7.2], "Al43": [8.29, 5.3, 4.63], "O44": [8.32, 8.74, 7.01], "O45": [2.55, 9.13, 3.89], "O46": [5.61, 7.96, 4.1], "O47": [4.9, 7.86, 0.37], "O48": [7.68, 9.16, 4.2], "O49": [2.32, 1.61, 3.64], "O50": [1.3, 4.11, 2.92], "O51": [4.42, 4.56, 7.69], "O52": [2.65, 3.84, 5.13], "O53": [8.09, 3.51, 9.12], "O54": [4.93, 5.49, 5.53], "O55": [3.56, 0.18, 1.6], "O56": [6.92, 5.65, 3.52], "O57": [7.93, 7.68, 9.81], "O58": [6.89, 6.04, 7.9], "O59": [4.64, 10.19, 5.4], "O60": [0.76, 0.08, 1.77], "O61": [8.58, 7.0, 4.72], "O62": [9.1, 1.82, 7.19], "O63": [3.36, 1.94, 6.51], "O64": [9.35, 4.43, 3.54], "O65": [6.83, 9.94, 0.89], "O66": [7.57, 0.63, 8.7], "O67": [8.4, 4.39, 6.17], "O68": [5.33, 2.82, 5.15], "O69": [6.1, 9.01, 8.99], "O70": [10.71, 7.76, 10.08], "O71": [4.14, 6.87, 8.51], "O72": [3.13, 7.54, 5.64], "O73": [3.75, 6.57, 2.88], "O74": [10.49, 2.8, 9.6], "O75": [10.85, 8.54, 5.49], "O76": [1.85, 2.16, 0.93], "O77": [9.48, 8.92, 1.32], "O78": [8.15, 2.31, 4.53], "O79": [1.4, 6.33, 4.22], "O80": [1.78, 4.55, 8.55], "O81": [2.77, 6.14, 10.64], "O82": [0.5, 5.4, 6.19], "O83": [0.35, 2.83, 5.37], "O84": [1.73, 7.82, 1.67], "O85": [5.88, 7.9, 6.69], "O86": [1.59, 0.27, 5.76], "O87": [7.36, 7.29, 1.71], "O88": [10.36, 6.49, 1.81], "O89": [0.6, 4.6, 0.35], "O90": [8.48, 0.91, 2.59], "O91": [5.16, 1.19, 7.84], "O92": [9.6, 5.42, 8.55], "O93": [9.32, 0.88, 0.03], "O94": [9.36, 10.47, 5.44], "O95": [4.26, 3.12, 2.33], "O96": [1.21, 7.22, 7.77], "O97": [6.96, 3.41, 2.33], "O98": [9.81, 3.02, 1.61], "O99": [6.74, 0.37, 5.86], "O100": [2.28, 1.61, 9.1], "O101": [5.49, 5.13, 0.93], "O102": [5.94, 1.0, 3.18], "O103": [5.6, 1.76, 0.26], "O104": [8.56, 5.19, 0.74], "O105": [3.3, 9.5, 7.62], "O106": [3.5, 3.78, 10.14], "O107": [4.25, 10.33, 9.73], "O108": [1.6, 9.6, 10.1], "O109": [10.49, 9.99, 7.86], "Y110": [7.22, 7.48, 3.51]}}, "gap_in_hse06_ev": 5.55, "gap_in_r2scan_ev": 4.45, "levels": [{"charges": "+1/0", "above_valence_edge_in_hse06_ev": 1.07, "below_conduction_edge_in_hse06_ev": 4.49, "above_valence_edge_in_r2scan_ev": 0.28, "notes_on_hse06": ["Here the spin changes on the atoms beside the Y, and hardly on the Y itself."]}, {"charges": "0/−1", "above_valence_edge_in_hse06_ev": 5.94, "below_conduction_edge_in_hse06_ev": -0.38, "above_valence_edge_in_r2scan_ev": 4.96, "notes_on_hse06": ["Here it lies above the conduction edge, so charge −1 is at best metastable."]}], "vertical_levels": [{"from_charge": "+1", "to_charge": "0", "above_valence_edge_in_hse06_ev": 3.31, "below_conduction_edge_in_hse06_ev": 2.25}, {"from_charge": "−1", "to_charge": "0", "above_valence_edge_in_hse06_ev": 4.26, "below_conduction_edge_in_hse06_ev": 1.29}], "states_in_hse06": [{"charge": "+1", "unpaired_electrons": 1, "carriers": "on or beside the defect", "lowest_of_the_charges_tried_at_fermi_levels": "below 1.07 eV", "formation_energy_in_r2scan_ev": -0.21, "correction_included_in_hse06_ev": 0.35, "bonds_of_the_added_Y": "O at 2.15, O at 2.15, O at 2.19, O at 2.22, O at 2.27, O at 2.45, O at 2.92 Å", "atoms_with_most_spin": [{"atom": "O88", "spin": 0.61, "from_the_added_atom_angstrom": 2.4, "bonds": "Al at 1.81, Al at 2.04, Y at 2.45 Å"}, {"atom": "O104", "spin": 0.37, "from_the_added_atom_angstrom": 3.6, "bonds": "Al at 1.80, Al at 1.84, Al at 2.12 Å"}], "other_minima": [{"uncorrected_energy_over_this_in_hse06_ev": 0.2, "unpaired_electrons": 1}, {"uncorrected_energy_over_this_in_hse06_ev": 0.87, "unpaired_electrons": 1, "carriers": "some trapped elsewhere in the film"}], "unpaired_electrons_tried_in_either_method": [1], "starts": {"HSE06": 4, "r²SCAN": 11}, "largest_force_ev_per_angstrom": 0.02, "relaxed_positions_of_atoms_that_moved_over_0.15_angstrom": {"Al4": [9.37, 7.37, 0.22], "Al6": [0.94, 4.56, 4.65], "Al7": [6.47, 8.11, 0.19], "Al8": [9.05, 8.56, 5.63], "Al9": [1.48, 6.21, 0.46], "Al10": [4.1, 4.0, 5.9], "Al11": [6.98, 5.0, 1.78], "Al12": [8.52, 2.47, 2.77], "Al13": [2.6, 0.27, 10.54], "Al21": [8.28, 10.72, 7.22], "Al22": [1.86, 3.05, 9.72], "Al24": [4.91, 3.13, 0.59], "Al25": [4.56, 6.37, 1.16], "Al29": [3.05, 9.37, 5.58], "Al30": [3.5, 5.14, 9.04], "Al32": [5.42, 0.35, 1.68], "Al35": [0.8, 8.79, 0.72], "Al36": [8.79, 1.97, 9.07], "Al37": [1.46, 8.75, 8.44], "Al43": [8.42, 5.31, 4.77], "O44": [8.35, 8.88, 7.24], "O45": [2.49, 9.1, 3.71], "O46": [5.6, 8.1, 4.02], "O47": [4.7, 7.92, 0.28], "O48": [7.73, 9.23, 4.5], "O50": [1.37, 4.28, 2.85], "O51": [4.37, 4.59, 7.55], "O56": [7.19, 5.45, 3.51], "O60": [1.06, 0.04, 1.32], "O61": [8.62, 6.98, 5.09], "O64": [9.78, 4.71, 3.86], "O65": [6.93, 9.61, 1.18], "O70": [10.88, 7.6, 9.97], "O74": [10.52, 2.94, 9.68], "O76": [1.86, 2.37, 0.95], "O77": [9.64, 8.98, 1.02], "O80": [1.75, 4.6, 8.78], "O81": [3.05, 5.91, 10.68], "O84": [1.48, 7.49, 1.7], "O86": [1.58, 0.22, 5.61], "O87": [6.49, 6.81, 1.46], "O88": [9.39, 6.57, 1.84], "O89": [0.37, 4.87, 0.57], "O90": [8.51, 0.69, 2.66], "O93": [9.26, 1.09, 0.14], "O94": [9.35, 10.56, 5.62], "O96": [1.4, 7.16, 7.71], "O97": [6.97, 3.21, 2.33], "O98": [9.95, 2.94, 1.93], "O99": [6.68, 0.49, 5.93], "O100": [2.1, 1.37, 9.17], "O101": [5.49, 4.78, 0.82], "O103": [5.71, 1.52, 0.31], "O104": [8.57, 4.89, 0.93], "O105": [3.08, 9.4, 7.65], "O106": [3.64, 3.48, 9.87], "O108": [2.07, 9.13, 10.06], "O109": [10.85, 10.07, 7.94], "Y110": [7.58, 7.57, 3.16]}}, {"charge": "0", "unpaired_electrons": 0, "lowest_of_the_charges_tried_at_fermi_levels": "above 1.07 eV", "formation_energy_in_r2scan_ev": 0.07, "bonds_of_the_added_Y": "O at 2.12, O at 2.13, O at 2.15, O at 2.16, O at 2.23, O at 2.97, O at 2.98 Å", "other_minima": [{"uncorrected_energy_over_this_in_hse06_ev": 0.22, "unpaired_electrons": 0}], "unpaired_electrons_tried_in_either_method": [0], "starts": {"HSE06": 2, "r²SCAN": 10}, "largest_force_ev_per_angstrom": 0.042, "relaxed_positions_of_atoms_that_moved_over_0.15_angstrom": {"Al4": [9.19, 7.29, 0.43], "Al6": [0.97, 4.62, 4.58], "Al7": [6.62, 8.11, 0.08], "Al8": [9.09, 8.64, 5.53], "Al11": [7.16, 5.02, 1.69], "Al12": [8.5, 2.52, 2.74], "Al23": [7.72, 0.63, 4.35], "Al32": [5.3, 0.4, 1.64], "Al43": [8.51, 5.36, 4.69], "O44": [8.31, 8.89, 7.09], "O48": [7.69, 9.3, 4.48], "O50": [1.44, 4.26, 2.77], "O56": [7.26, 5.5, 3.43], "O57": [8.03, 7.81, 9.6], "O61": [8.69, 7.05, 4.95], "O64": [9.83, 4.72, 3.78], "O65": [6.81, 9.67, 1.1], "O87": [7.43, 6.87, 1.18], "O88": [10.23, 6.41, 1.59], "O90": [8.39, 0.74, 2.66], "O93": [9.2, 0.94, 0.15], "O94": [9.39, 10.58, 5.55], "O97": [6.92, 3.24, 2.3], "O98": [10.05, 2.8, 2.03], "O99": [6.72, 0.55, 5.94], "O103": [5.61, 1.6, 0.3], "O104": [8.7, 4.59, 0.93], "O109": [10.6, 10.04, 7.95], "Y110": [7.48, 7.64, 3.18]}}, {"charge": "−1", "unpaired_electrons": 1, "carriers": "on or beside the defect", "formation_energy_in_r2scan_ev": 5.03, "correction_included_in_hse06_ev": 0.03, "bonds_of_the_added_Y": "O at 2.17, O at 2.18, O at 2.22, O at 2.27, O at 2.31, O at 2.82 Å", "atoms_with_most_spin": [{"atom": "Al8", "spin": 0.29, "from_the_added_atom_angstrom": 2.8, "bonds": "O at 1.77, O at 1.83, O at 1.85, O at 1.96, O at 1.98 Å"}, {"atom": "Y110", "spin": 0.28}], "unpaired_electrons_tried_in_either_method": [1], "starts": {"HSE06": 1, "r²SCAN": 9}, "largest_force_ev_per_angstrom": 0.013, "relaxed_positions_of_atoms_that_moved_over_0.15_angstrom": {"Al3": [6.0, 9.01, 5.3], "Al4": [9.17, 7.31, 0.38], "Al5": [10.97, 10.28, 6.33], "Al6": [0.95, 4.65, 4.61], "Al7": [6.62, 8.12, 0.04], "Al12": [8.44, 2.53, 2.7], "Al19": [7.21, 7.91, 7.92], "Al21": [8.33, 10.74, 7.19], "Al23": [7.75, 0.65, 4.38], "Al43": [8.46, 5.36, 4.75], "O44": [8.32, 8.95, 7.05], "O46": [5.64, 7.96, 3.95], "O48": [7.55, 9.37, 4.54], "O50": [1.4, 4.3, 2.78], "O56": [7.31, 5.55, 3.42], "O57": [8.03, 7.8, 9.55], "O61": [8.54, 7.0, 5.22], "O64": [9.83, 4.81, 3.82], "O65": [6.79, 9.74, 0.98], "O75": [10.95, 8.63, 5.71], "O78": [8.26, 2.42, 4.44], "O87": [7.43, 6.93, 1.18], "O88": [10.17, 6.46, 1.61], "O90": [8.31, 0.76, 2.64], "O93": [9.19, 1.02, 0.16], "O94": [9.44, 10.61, 5.52], "O97": [6.87, 3.28, 2.29], "O98": [10.02, 2.85, 2.05], "O99": [6.82, 0.8, 5.96], "O102": [5.79, 0.96, 3.17], "O104": [8.67, 4.61, 0.93], "O109": [10.64, 10.06, 8.0], "Y110": [7.8, 7.7, 3.19]}}]}